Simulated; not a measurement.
{"formula": "Bi2Ti3(PO4)6", "space_group": "R3", "property": "effective masses", "method": {"name": "r²SCAN without spin–orbit coupling or phonons, as the bare bands' conductivity masses, averaged over each edge's carriers at 300 K", "program": "The DFT code and BoltzTraP2 26.3.1"}, "notes": ["A carrier's mass is the harmonic mean over directions.", "The distance to the next band is the least at one k-point, among the states within 0.1 eV of the edge.", "A density-of-states mass gives the effective density of states at 300 K, and can lie under the conductivity mass where a band isn't parabolic.", "Spin–orbit coupling on its heavy atoms can change the masses markedly.", "Coordinates of k are in the reciprocal axes of the conventional cell."], "caution": "Some of these results are doubtful; see the notes after them.", "values": {"electron_mass_mₑ": 21, "electron_masses_by_direction_mₑ": {"in the ab plane": 24, "along c": 17}, "electron_density_of_states_mass_mₑ": 18, "effective_density_of_conduction_states_at_300_K_per_cm3": 1.9e+21, "conduction_bottom_at": "Γ", "distance_to_the_next_conduction_band_eV": 0.0, "hole_mass_mₑ": 14, "hole_masses_by_direction_mₑ": {"in the ab plane": 12, "along c": 28}, "hole_density_of_states_mass_mₑ": 15, "effective_density_of_valence_states_at_300_K_per_cm3": 1.5e+21, "valence_top_at": "zone-boundary point k = (0, 0.5, 1)", "distance_to_the_next_valence_band_eV": 0.02}, "structure": {"cell": {"a": 8.387, "c": 22.647}, "sites": [["Bi", "3a", 0, 0, -0.0007], ["Bi", "3a", 0, 0, 0.4687], ["Ti", "3a", 0, 0, 0.1552], ["Ti", "3a", 0, 0, 0.6375], ["Ti", "3a", 0, 0, 0.838], ["P", "9b", -0.0013, 0.3528, 0.5791], ["P", "9b", 0.0187, 0.7263, 0.742], ["O", "9b", 0.0073, 0.4535, 0.635], ["O", "9b", 0.0215, 0.8372, 0.0811], ["O", "9b", 0.0454, 0.826, 0.6832], ["O", "9b", 0.078, 0.8665, 0.7912], ["O", "9b", 0.0863, 0.8489, 0.4156], ["O", "9b", 0.1544, 0.4741, 0.8646], ["O", "9b", 0.1852, 0.46, 0.2531], ["O", "9b", 0.1926, 0.4471, 0.5516]], "relaxed_in": "r²SCAN", "starting_structure": "a calculated one from the Alexandria database"}, "ground_state": {"method": "r²SCAN", "program": "dft", "energy_above_hull_meV_per_atom": 66, "magnetic_order": "none"}, "notes_on_the_results": {"notes": ["Two bands meet at the conduction bottom, to within 5 meV.", "The remaining notes are on the crystal's structure and ground state.", "Without spin–orbit coupling, a wide gap in r²SCAN of an oxide of Bi is typically within about 10% of the measured edge of absorption."], "on_the_method": {"known_error": "We have no test on bands as narrow as its electrons' and holes', whose masses depend strongly on the functional, and whose real carriers often hop as small polarons."}}, "run_times": {"this_property": ["r²SCAN single point with band energies, 4 runs (35 atoms, 25 k-points): from 15 s (bands at 23 k-points) to 2.5 min (bands at 320 k-points) on 16 vCPUs (AMD EPYC), summing to 5.8 min.", "r²SCAN single point with band energies, 2 runs (35 atoms, 25 k-points): 20 s (bands at 1 k-point) and 24 s (bands at 3 k-points) on 4 vCPUs (AMD EPYC).", "BoltzTraP2, band interpolation and Boltzmann transport (35 atoms, 14 bands, 156 irreducible k-points): 7 s on 4 vCPUs (AMD EPYC).", "Together these used 97 vCPU-minutes."]}}